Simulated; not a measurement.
{"formula": "Sc2Ni9In", "space_group": "R-3m", "property": "relaxed structure and formation energy", "method": {"name": "r²SCAN", "program": "dft", "known_error": "On magnetic metals in our tests, it missed measured formation enthalpies by 0.08 eV per atom and volumes by 2% on average. Its competing phases and elements may have used any of our builds. Put on one zero, their energies agreed within 0.13 meV per atom in nine of ten, but about one magnetic run in fifty ended in another state."}, "notes": ["A learned potential took the relaxation's first steps, and DFT finished it. No distortion of lower symmetry was looked for, except any that an order of spins or orbitals brings, so the crystal may be unstable against one.", "The hull is built from a list of measured and predicted phases of these elements, in the same method. Most of those were relaxed by a learned potential and then loosely by DFT, which in a few left the potential's cell as it was.", "In our tests the cohesive energies of 22 transition metals missed by 0.4 eV per atom on average, and a compound carries its elements' errors in proportion.", "The states at the Fermi level are averaged over about 0.1 eV.", "A label such as Ni1 counts that element's sites, in the structure's order.", "The formation energy is relative to hcp Sc (ferromagnetic in r²SCAN, unlike the real metal; the moments lower that metal by about 40 meV per Sc atom), ferromagnetic fcc Ni and tetragonal In.", "Our list of phases has no other structure of this formula, so none was compared."], "caution": "Some of these results are doubtful; see the notes after them.", "values": {"formation_energy_eV_per_atom": -0.269, "energy_above_hull_meV_per_atom": 68, "cohesive_energy_eV_per_atom": 4.63, "band_gap_eV": 0.0, "states_at_fermi_level_per_eV_per_atom": 0.82, "unenhanced_sommerfeld_coefficient_mJ_per_K2_per_mol_of_atoms": 1.93, "density_g_per_cm3": 7.85, "volume_Å3_per_atom": 12.93, "magnetic_order": "ferromagnetic", "kind_of_order_is_decided_in_this_method": true, "net_moment_μB_per_formula_unit": 2.05, "dimensions_of_bonding": 3, "is_polar": false, "nearest_neighbours_Å": {"Ni–Ni": 2.36, "Sc–Ni": 2.7, "Ni–In": 2.75}, "neighbours": {"Sc": "12 Ni (6 at 2.70, 3 at 2.84 and 3 at 2.95 Å), 3 Sc at 3.07 Å and 1 In at 3.26 Å", "Ni1": "6 Ni at 2.39 Å and 6 Sc at 2.84 Å [icosahedron]", "Ni2": "9 Ni (3 at 2.42, 3 at 2.43 and 3 at 2.75 Å) and 3 In at 2.75 Å", "Ni3": "7 Ni at 2.36 to 2.43 Å, 3 Sc (2 at 2.70 and 1 at 2.95 Å) and 2 In at 3.11 Å [distorted icosahedron]", "In": "18 Ni (6 at 2.75 and 12 at 3.11 Å) and 2 Sc at 3.26 Å"}, "lowest_mixture_of_other_formulas": [{"formula": "ScNi4In", "space_group": "F-43m", "share_of_atoms": 0.5, "formation_energy_eV_per_atom": -0.4, "structure_is_from": "the Materials Project"}, {"formula": "ScNi4", "space_group": "C2/m", "share_of_atoms": 0.417, "formation_energy_eV_per_atom": -0.329, "structure_is_by_analogy": true}, {"formula": "Ni", "share_of_atoms": 0.083}], "energy_above_that_mixture_meV_per_atom": 68}, "structure": {"cell": {"a": 4.771, "c": 23.611}, "sites": [["Sc", "6c", 0, 0, 0.362], ["Ni", "3a", 0, 0, 0], ["Ni", "6c", 0, 0, 0.1664], ["Ni", "18h", 0.1649, 0.8351, 0.749], ["In", "3b", 0, 0, 0.5]], "relaxed_in": "r²SCAN", "before_relaxation": {"source": "a calculated one from the Alexandria database", "space_group": "R-3m", "cell": {"a": 4.822, "c": 23.848}, "sites": [["Sc", "6c", 0, 0, 0.3618], ["Ni", "3a", 0, 0, 0], ["Ni", "6c", 0, 0, 0.1666], ["Ni", "18h", 0.1651, 0.8349, 0.7485], ["In", "3b", 0, 0, 0.5]]}}, "notes_on_the_results": {"notes": ["DFT often gives a metal weak moments that the real one lacks, so this one's may not be real."]}, "run_times": {"relaxation_and_ground_state": ["The learned potential PET-OMat, first guess at the structure, which DFT may not use (12 atoms): 9 s on 4 vCPUs (AMD EPYC).", "r²SCAN single point, 9 runs (12 atoms): from 14 s (242 k-points, light settings) to 51 s (242 k-points, spin-polarised, light settings) on 4 vCPUs (Intel Xeon), summing to 4.4 min.", "r²SCAN single point (12 atoms, 784 k-points, spin-polarised): 18 s on 16 vCPUs (Intel Xeon).", "r²SCAN relaxation, 3 runs (12 atoms): from 9 s (256 k-points, 7 steps) to 15 s (784 k-points, 4 steps) on 16 vCPUs (Intel Xeon), summing to 38 s.", "r²SCAN single point with band energies (12 atoms, 784 k-points, bands at 154 k-points, spin-polarised): 48 s on 16 vCPUs (Intel Xeon).", "Together these used 46 vCPU-minutes."]}}